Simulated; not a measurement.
{"formula": "La2MgSnO6", "space_group": "R-3", "property": "Seebeck coefficient against doping and temperature", "of": {"carriers": "holes"}, "method": {"name": "Boltzmann equation at a constant relaxation time, on HSE06's bands with spin–orbit coupling, as our own script fitted them to its levels and r²SCAN's", "program": "The DFT code and BoltzTraP2 26.3.1", "known_error": "In our only tests with gaps over 1 eV in r²SCAN, on three oxides and TiCoSb, whose gaps reach 2.2 eV, it fell short of all 14 measured coefficients, typically by a third."}, "notes": ["BoltzTraP2 interpolated the bands from 369 k-points that symmetry leaves distinct, and misses further points near the edges by about 2 meV.", "Each mass is that of one parabolic band with as many holes and the same conductivity or Seebeck coefficient.", "The values without an axis are for grains of all orientations side by side.", "While one sign of carrier conducts, the coefficient depends on how the relaxation time changes with energy, and not on its length. The second set of values has scattering in proportion to the density of states, which in doped crystals missed measurements by more, nearly always falling short, and sometimes had the wrong sign.", "Doping only moves the Fermi level in the static crystal's bands, which is crude at 10²¹ per cm³. Phonon drag and polarons are left out, and whether the crystal can be so doped or so heated isn't calculated.", "The remaining notes are on the crystal's structure and ground state.", "The gap in r²SCAN is typically 20 to 30% too narrow, by our tests."], "caution": "Some of these results are doubtful; see the notes after them.", "values": {"net_doping_per_cm3": [1e+18, 1e+19, 1e+20, 1e+21], "seebeck_coefficient_microvolt_per_K": {"300 K": [761, 562, 365, 172], "600 K": [823, 624, 426, 229], "900 K": [860, 661, 463, 265]}, "seebeck_coefficient_with_scattering_by_density_of_states_microvolt_per_K": {"300 K": [703, 505, 311, 136], "600 K": [794, 596, 398, 206], "900 K": [839, 640, 442, 246]}, "seebeck_coefficient_by_axis_microvolt_per_K": {"a": {"300 K": [761, 562, 365, 175], "600 K": [830, 632, 434, 237], "900 K": [868, 670, 471, 274]}, "c": {"300 K": [761, 562, 365, 170], "600 K": [814, 616, 417, 219], "900 K": [849, 651, 453, 255]}}, "conductivity_over_relaxation_time_1e18_per_ohm_m_s": {"300 K": [0.014, 0.14, 1.4, 13], "600 K": [0.011, 0.11, 1.1, 10], "900 K": [0.0091, 0.091, 0.91, 8.7]}, "conductivity_over_relaxation_time_by_axis_1e18_per_ohm_m_s": {"a": {"300 K": [0.011, 0.11, 1.1, 10], "600 K": [0.0088, 0.088, 0.88, 8.4], "900 K": [0.0075, 0.075, 0.75, 7.3]}, "c": {"300 K": [0.021, 0.21, 2.0, 20], "600 K": [0.016, 0.16, 1.5, 15], "900 K": [0.012, 0.12, 1.2, 12]}}, "fermi_level_below_the_valence_band_top_eV": {"300 K": [-0.16, -0.1, -0.04, 0.03], "600 K": [-0.39, -0.27, -0.15, -0.02], "900 K": [-0.63, -0.45, -0.27, -0.08]}, "conductivity_mass_in_electron_masses": {"300 K": [2.0, 2.0, 2.0, 2.1], "600 K": [2.6, 2.6, 2.6, 2.7], "900 K": [3.1, 3.1, 3.1, 3.2]}, "seebeck_mass_in_electron_masses": {"300 K": [7.9, 7.9, 7.9, 7.5], "600 K": [6.4, 6.4, 6.4, 6.1], "900 K": [5.7, 5.7, 5.7, 5.5]}, "highest_power_factor_over_relaxation_time_1e10_W_per_m_K2_s": {"300 K": 40, "600 K": 55, "900 K": 62}, "doping_at_that_power_factor_per_cm3": {"300 K": 1e+21, "600 K": 1e+21, "900 K": 1e+21}, "seebeck_coefficient_at_that_power_factor_microvolt_per_K": {"300 K": 172, "600 K": 229, "900 K": 265}, "gap_of_these_bands_eV": 5.98}, "structure": {"cell": {"a": 5.707, "c": 13.712}, "sites": [["La", "6c", 0, 0, 0.2501], ["Mg", "3a", 0, 0, 0], ["Sn", "3b", 0, 0, 0.5], ["O", "18f", 0.0026, 0.419, 0.2504]], "relaxed_in": "r²SCAN", "starting_structure": "a calculated one from the Alexandria database"}, "ground_state": {"method": "r²SCAN", "program": "dft", "energy_above_hull_meV_per_atom": 15, "magnetic_order": "none"}, "notes_on_the_results": {"notes": ["The bands are r²SCAN's, corrected by a fit to HSE06's own levels at 67 k-points. Near the edges the fit misses a point that is left out of it by about 30 meV, on average.", "The bands have a gap of 5.98 eV, against a gap of 4.99 eV in r²SCAN with spin–orbit coupling. HSE06 places f bands only roughly, so these results would be unreliable if the narrow f bands of La lay near a band edge, which this calculation doesn't tell.", "Within 0.3 eV of their top, the valence bands have maxima at the zone-boundary point k = (0.5, 0, 0.5) (3 valleys), at a point near k = (0.42, 0.15, 0.33) (6 valleys, 0.16 eV lower) and at the zone-boundary point k = (0.5, 0, 0.5) (3 valleys, 0.28 eV lower). Here k is in the reciprocal axes of the conventional cell. Near the conduction band's bottom the fit misses one of HSE06's own levels by 144 meV. Valleys with a barrier of under 15 meV between them count as one.", "The highest power factor is sought among the dopings of 10¹⁷ to 10²¹ per cm³ that give the coefficient the carriers' own sign, and leave the Fermi level within 0.5 eV of the gap. At 300, 600 and 900 K it is still rising at one of those limits.", "The remaining notes are on the crystal's structure and ground state.", "The crystal lies 15 meV per atom above another structure of this formula, one from the Materials Project in space group P2_1/c."]}, "run_times": {"this_property": ["r²SCAN+SOC single point with band energies, 6 runs (10 atoms, 4×4×4 k-mesh): from 7 s (bands at 14 k-points) to 25 s (bands at 146 k-points) on 16 vCPUs (Intel Xeon), summing to 96 s.", "r²SCAN+SOC single point with band energies (10 atoms, 4×4×4 k-mesh, bands at 10 k-points): 18 s on 4 vCPUs (Intel Xeon).", "Gaussian-process model of a hybrid's correction to the bands, 5 runs: 2 to 5 s each on 4 vCPUs (AMD EPYC), summing to 16 s.", "HSE06+SOC single point with band energies, 4 runs (10 atoms, 50 k-points, light settings): from 56 s (bands at 18 k-points) to 99 s (bands at 13 k-points) on 16 vCPUs (Intel Xeon), summing to 5.6 min.", "BoltzTraP2, band interpolation and Boltzmann transport (10 atoms, 14 bands, 369 irreducible k-points): 7 s on 4 vCPUs (AMD EPYC).", "BoltzTraP2, band interpolation and search for valleys (10 atoms, 14 bands, 369 irreducible k-points): 4 s on 4 vCPUs (AMD EPYC).", "Together these used 2.0 vCPU-hours."]}}